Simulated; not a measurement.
{"formula": "C8H8EuNO9", "space_group": "P-1", "property": "refractive index and optical absorption", "method": {"name": "r²SCAN+rVV10 by independent particles, moved to HSE06's gap, without excitons, local fields, phonons or spin–orbit coupling", "program": "dft", "known_error": "We have no test on magnets, and in our tests on 54 other crystals with direct gaps over 1.2 eV, it missed the refractive index measured below the gap by 3% on average."}, "notes": ["Spin–orbit coupling, which is left out, splits a partly filled f shell, and may change the gap and this spectrum markedly.", "The onsets share the error of HSE06's gap. We have no test on trivalent europium, whose empty 4f level may set the gap, and in our tests on three chalcogenides of divalent europium, whose gaps start from 4f levels, HSE06 was 1 to 1.5 eV narrower than the measured gap.", "The remaining notes are on the crystal's structure and ground state.", "r²SCAN puts Eu's filled 4f levels too high, which narrows the gap of a compound of divalent Eu or closes it, and its volume can be 5% too small. It also binds trivalent Eu too weakly, by about 0.6 eV for each Eu atom beyond its usual error, in our test against measurement.", "Beside the open 4f shell of trivalent Ce, Eu or Yb, the gap in r²SCAN+rVV10 usually opens at the 4f levels, and was 4 to 8 times too narrow in our tests on five oxides.", "r²SCAN+rVV10 can choose the wrong magnetic order, or give one to a crystal that really has none."], "caution": "The crystal's structure or ground state is in some doubt; see the notes after the results.", "structure": {"cell": {"a": 6.883, "b": 8.057, "c": 10.181, "alpha": 77.93, "beta": 73.65, "gamma": 92.36}, "sites": [["N", "2i", 0.1096, 0.2322, 0.0442], ["H", "2i", 0.015, 0.4275, 0.9156], ["H", "2i", 0.2087, 0.0327, 0.1624], ["H", "2i", 0.2424, 0.6878, 0.4368], ["H", "2i", 0.2994, 0.6876, 0.7095], ["H", "2i", 0.3241, 0.0484, 0.7198], ["H", "2i", 0.3521, 0.902, 0.9557], ["H", "2i", 0.4136, 0.6447, 0.5668], ["H", "2i", 0.4269, 0.6947, 0.3053], ["Eu", "2i", 0.2293, 0.3599, 0.3179], ["C", "2i", 0.0899, 0.312, 0.9187], ["C", "2i", 0.0961, 0.9577, 0.4704], ["C", "2i", 0.1393, 0.337, 0.6633], ["C", "2i", 0.1651, 0.2468, 0.8011], ["C", "2i", 0.2006, 0.086, 0.0576], ["C", "2i", 0.2629, 0.0988, 0.8121], ["C", "2i", 0.279, 0.0184, 0.9426], ["C", "2i", 0.4657, 0.5902, 0.0015], ["O", "2i", 0.0406, 0.298, 0.1543], ["O", "2i", 0.0352, 0.4611, 0.6607], ["O", "2i", 0.0965, 0.8045, 0.5312], ["O", "2i", 0.2259, 0.2789, 0.5591], ["O", "2i", 0.234, 0.0446, 0.3682], ["O", "2i", 0.3612, 0.6122, 0.1179], ["O", "2i", 0.347, 0.6191, 0.3925], ["O", "2i", 0.4243, 0.6498, 0.6591], ["O", "2i", 0.4782, 0.3004, 0.1128]], "relaxed_in": "r²SCAN+rVV10", "starting_structure": "a measured one from the Crystallography Open Database"}, "values": {"refractive_index_at_long_wavelengths": 1.72, "electronic_permittivity": 2.96, "refractive_index_at_589_nm": 1.78, "refractive_index_at_589_nm_by_polarisation": {"at 23° from a": 1.59, "at 25° from b": 1.79, "at 17° from c": 1.94}, "birefringence_at_long_wavelengths": 0.302, "birefringence_at_589_nm": 0.347, "abbe_number": null, "onset_of_direct_absorption_at_1_per_μm_eV": 2.72, "onset_above_band_gap_eV": 0.0, "onset_of_direct_absorption_at_10_per_μm_eV": 5.86, "direct_absorption_at_589_nm_per_μm": 0, "efficiency_of_an_ideal_solar_cell_0.5_μm_thick_by_direct_absorption_percent": 8.4}, "ground_state": {"method": "r²SCAN+rVV10", "program": "dft", "energy_above_hull_meV_per_atom": 198, "magnetic_order": "ferromagnetic", "kind_of_order_is_decided_in_this_method": false}, "notes_on_the_results": {"notes": ["Every transition is moved up by 2.28 eV, which makes the least direct gap 2.72 eV, as in HSE06. That is also its band gap.", "The transition across r²SCAN+rVV10's least direct gap, at Γ, is forbidden or nearly so: its Kane energy 2|p|²/m is under 0.01 eV. No transition at that point up to 3.0 eV higher has a mean Kane energy of 1 eV.", "Some polarisation reaches 1 per μm at 2.72 eV, and at 2.85 eV all of them do, a spread of 0.13 eV. The first polarisation lies nearly perpendicular to the ab plane and the last at 20° from b, 84° apart.", "Up to 10 eV, the mean ε₂, smoothed, has peaks of 0.76 at 2.9 eV, 2.8 at 6.7 eV, 2.5 at 7.3 eV and 1.0 at 8.8 eV.", "The mean index rises by 0.0877 from 656 to 486 nm, for an Abbe number of 8.9, which doesn't count, since the crystal absorbs at or near those wavelengths.", "Sunlight (AM1.5G) offers 3.9 mA/cm² above the band gap of 2.71 eV, of which a film 500 nm thick on a mirror, with no reflection at its front, absorbs 3.8. With only the radiative loss of a perfect absorber with that gap, a film's efficiency would be 8.4%. That is as uncertain as the absorption near the edge.", "The shift exceeds the gap that it corrects, so the strength of the absorption near the edge is uncertain. Where that absorption is strong, the index is uncertain too, even at long wavelengths. In a magnet one shift for all transitions is crude, and those within an ion's own shell, which colour many such crystals, are missing. Local fields, which are strong in a molecule or a molecular ion, would lower the index most along its bonds, and can halve the birefringence, though they hardly changed a carbonate's. r²SCAN+rVV10 misplaces the f levels of Eu, so the transitions from or to them are unreliable.", "The remaining notes are on the crystal's structure and ground state.", "The crystal's relaxation moved far from the starting structure.", "Its Eu has a moment of about 6 μB, which marks it as trivalent, or nearly so. The real trivalent ion has no moment in its ground state, since its orbital moment, which is left out here, cancels its spin. r²SCAN+rVV10 also puts its one empty majority-spin 4f level at or just above the Fermi level, which closes any real gap or makes it far too narrow.", "The magnetic order is undecided, since the lowest states are too close to rank with confidence.", "The gap depends on the order: in r²SCAN+rVV10 and on the same k-points, another state, with opposed spins and no net moment, has a gap that is 0.07 eV wider."]}, "run_times": {"this_property": ["HSE06 single point with band energies (54 atoms, 18 k-points, bands at 6 k-points, spin-polarised): 88 s on 32 vCPUs (AMD EPYC).", "r²SCAN+rVV10 single point with independent-particle optics, 2 runs (54 atoms, 84 k-points, spin-polarised): 5.2 min (1 k-point for the optics, 84 empty bands) and 31 min (153 empty bands) on 16 vCPUs (AMD EPYC).", "Together these used 10 vCPU-hours."]}}